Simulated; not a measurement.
{"formula": "Ti2AuSn", "space_group": "I4/mmm", "property": "magnetic ground state among collinear orders", "method": {"name": "r²SCAN", "program": "dft", "known_error": "On metals with no moment on V to Ni or in an f shell in our tests, it told rightly whether a magnet has a net moment or is an antiferromagnet in 4 of 7, gave moments to 7 of 18 that have no magnetic order, and made weak magnets' moments several times too large. Its competing phases and elements may have used any of our builds. Put on one zero, their energies agreed within 0.13 meV per atom in nine of ten, but about one magnetic run in fifty ended in another state."}, "notes": ["The moments are spins alone, and a site's is that within a sphere whose radius is about 0.4 of its atom's shortest bond.", "The values with spin–orbit coupling rest on a further run, with no atom moved and the spins started along c. All the others leave it out.", "r²SCAN can give a metal moments that are too large, or that the real one lacks, and can choose the wrong order."], "caution": "Some of these results are doubtful; see the notes after them.", "structure": {"cell": {"a": 4.112, "c": 8.497}, "sites": [["Ti", "4d", 0, 0.5, 0.25], ["Au", "2a", 0, 0, 0], ["Sn", "2b", 0, 0, 0.5]], "relaxed_in": "r²SCAN", "starting_structure": "a calculated one from the Alexandria database"}, "values": {"magnetic_order": "antiferromagnetic", "kind_of_order_is_decided_in_this_method": true, "net_moment_μB_per_formula_unit": 0.0, "site_moments_μB": {"Ti": [1.05, -1.05]}, "with_spin_orbit": {"sizes_of_spin_moments_μB": {"Ti": 1.05}}, "without_it_on_the_same_k_points": {"sizes_of_spin_moments_μB": {"Ti": 1.05}}, "list_of_orders": [{"order": "the ground state's order (spins opposed in none of the Ti–Ti pairs at 2.92 Å and all at 4.22 Å)", "energy_meV_per_magnetic_atom": -30}, {"order": "parallel spins", "energy_meV_per_magnetic_atom": 0}, {"order": "spins opposed in half of the Ti–Ti pairs at 2.92 Å and half at 4.22 Å (0.8 μB on Ti)", "energy_meV_per_magnetic_atom": 41}, {"order": "spins opposed in half of the Ti–Ti pairs at 2.92 Å and all at 4.22 Å (0.8 μB on Ti)", "energy_meV_per_magnetic_atom": 43}, {"order": "spins opposed in all of the Ti–Ti pairs at 2.92 Å and none at 4.22 Å (0.5 μB on Ti)", "energy_meV_per_magnetic_atom": 80}]}, "ground_state": {"method": "r²SCAN", "program": "dft", "energy_above_hull_meV_per_atom": 0}, "notes_on_the_results": {"notes": ["By their coarse meshes of k-points, the list's energies can be several meV off.", "Spins are parallel out to 4.11 Å, and opposed in all of the Ti–Ti pairs at 4.25 Å and in all at 5.15 Å. The spins form alternating (001) layers, 4.2 Å apart.", "This is the lowest state found from nine collinear starts. The list's distances and energies, per Ti, are from rougher runs with fewer k-points, on the structure relaxed from parallel spins. With the two compared states relaxed and with the full k-points, this state lies 30 meV per Ti below parallel spins. The list leaves out further states, from +48 up."]}}